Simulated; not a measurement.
{"material": "amorphous Bi₅₃Pb₃₃Ta₁₄ oxide", "family": "optical oxide films and glasses", "design": {"base": "Bi", "second": "Pb", "second_percent": 33, "third": "Ta", "third_percent": 14, "fourth": null, "fourth_percent": 0}, "nominal_atomic_percent": {"Bi": 21.41, "O": 59.6, "Pb": 13.33, "Ta": 5.66}, "method": "One cell of this glass, which learned potentials quenched from the melt and DFT then relaxed. One cell's values scatter about the glass's. Springs kept the hot anions from pairing. So fast a quench leaves more disorder than a real glass has, and the composition may really crystallise or unmix. VASP then calculated the cells in r²SCAN+rVV10 at one k-point, without spin. A cell counts as relaxed if no force is over 0.15 eV/Å. A learned potential proposes how the ions follow a strain or a field, and directions in which it slides are pinned. That can leave one cell's modulus a fifth too high. The moduli are Voigt's averages, an upper bound. Neighbours are counted within 1.32 times the cation's usual distance to its three nearest anions, and their means are over the cations. The mean bond length averages each kind of bond's median. The formation energy is from the elements' crystals and molecules, whose runs had their own cutoff and k-meshes, with no correction. The electrons' responses are plain r²SCAN's. The spectrum is of independent electrons on a finer mesh, with the empty bands raised by HSE06's shift. Tauc's line is fitted where α is 30,000 to 200,000 per cm, and no gap is given where it ends well below the cells' lowest transitions. The index is at 633 nm, from ε∞ in a finite field, with that spectrum's dispersion.", "check_against_measurements": {"summary": "Against measurements on dense films and bulk glasses of oxides and oxynitrides, this method's mean error, and its root-mean-square error in a change, were: density 1% low and 5% (45 cases); Young's modulus 18% low and 21% (29 cases); index 1% high and 3% (34 cases); dielectric constant κ 3% low and 37% (76 cases); Tauc gap 13% low and 23% (31 cases, and 1 with no value). Over amorphous materials of all sorts, they were 1% high and 2% for 50 bond lengths, and 1% high and 13% for 53 coordination numbers. No formation energy or thermal conductivity was compared.", "properties": {"density": {"bar": "met", "least_change_taken_as_resolved": "12%"}, "Young's modulus": {"bar": "missed, with an error in a change of 21% (23% among films), against a bar of 11% and 64% for predicting no change", "least_change_taken_as_resolved": "26%"}, "refractive index": {"bar": "missed, with an error in a change of 4.1% among films, against a bar of 3.5% and 19% for predicting no change", "least_change_taken_as_resolved": "7%"}, "dielectric constant κ": {"bar": "missed, with an error in a change of 37% (45% among films), against a bar of 15% and 90% for predicting no change", "least_change_taken_as_resolved": "57%"}, "Tauc gap": {"bar": "missed, with an error in a change of 23%, against a bar of 9% and 39% for predicting no change", "least_change_taken_as_resolved": "26%"}, "mean bond length": {"bar": "missed, with an error in a change of 2.7% among films, against a bar of 2% and 22% for predicting no change", "least_change_taken_as_resolved": "4%"}, "mean coordination number": {"bar": "missed, with an error in a change of 13% (15% among films), against a bar of 10% and 69% for predicting no change", "least_change_taken_as_resolved": "17%"}}}, "atoms_in_the_cell": {"Bi": 22, "O": 62, "Pb": 14, "Ta": 6}, "density_g_per_cm3": 8.525, "youngs_modulus_gpa": 42.218, "mean_coordination": 4.786, "mean_bond_length_angstrom": 2.256, "formation_energy_ev_per_atom": -1.634, "bulk_modulus_gpa": 35.917, "shear_modulus_gpa": 16.187, "failures": [], "structure_from_the_learned_potential": {"cubic_cell_side_angstrom": 12.454, "positions_angstrom": {"Bi": [[0.059, 4.803, 1.832], [9.365, 12.432, 2.851], [6.902, 0.94, 11.962], [0.557, 6.231, 5.283], [3.21, 4.115, 3.705], [5.166, 12.419, 8.253], [2.194, 1.243, 10.081], [9.424, 9.4, 5.812], [0.949, 1.444, 3.031], [1.865, 4.962, 10.461], [12.06, 10.959, 8.914], [4.483, 10.379, 11.3], [7.351, 9.607, 0.742], [7.275, 2.675, 2.671], [6.489, 11.21, 4.443], [11.486, 7.498, 11.728], [11.337, 5.369, 8.234], [11.971, 11.945, 5.517], [7.301, 2.185, 6.25], [3.665, 5.602, 7.368], [2.645, 7.415, 1.067], [10.287, 3.48, 4.837]], "O": [[4.532, 6.33, 0.288], [7.896, 8.683, 9.048], [11.244, 5.209, 3.498], [3.04, 2.297, 2.322], [8.338, 10.947, 11.819], [2.414, 5.209, 5.671], [5.561, 10.963, 0.599], [4.107, 2.62, 5.197], [7.129, 6.137, 12.152], [5.825, 8.854, 11.268], [9.93, 8.876, 0.145], [9.319, 2.543, 3.187], [11.716, 1.26, 4.506], [2.379, 1.319, 12.12], [1.445, 6.359, 12.215], [1.677, 5.905, 2.565], [4.727, 0.052, 3.701], [1.355, 11.763, 10.151], [7.678, 4.5, 1.589], [11.049, 6.225, 0.997], [2.235, 4.26, 8.332], [2.862, 9.372, 12.109], [10.358, 11.525, 10.07], [8.055, 10.729, 2.432], [7.726, 0.491, 4.119], [5.641, 0.1, 6.008], [0.22, 6.049, 9.825], [0.109, 11.016, 3.423], [4.276, 0.919, 9.947], [6.602, 6.572, 7.923], [10.958, 11.688, 0.67], [7.181, 4.082, 7.256], [0.132, 6.99, 7.286], [1.709, 8.655, 4.203], [6.452, 7.202, 2.428], [5.057, 4.447, 2.164], [8.504, 4.897, 4.971], [4.688, 9.515, 5.269], [5.314, 1.503, 0.804], [5.577, 5.383, 5.412], [7.942, 5.177, 9.725], [3.012, 7.686, 7.099], [11.733, 0.326, 7.77], [0.638, 8.801, 1.367], [6.968, 7.635, 5.483], [9.361, 2.176, 6.661], [7.185, 2.911, 11.231], [10.19, 10.088, 7.645], [2.095, 0.536, 4.6], [9.964, 6.978, 10.073], [10.05, 11.251, 4.909], [9.093, 6.559, 7.215], [3.404, 0.487, 7.148], [11.224, 8.283, 3.746], [11.969, 9.828, 11.132], [3.044, 6.47, 9.614], [12.106, 4.573, 6.294], [11.95, 3.249, 8.675], [8.079, 1.294, 1.209], [7.616, 10.359, 6.377], [1.045, 3.402, 3.753], [6.585, 1.562, 8.208]], "Pb": [[1.034, 2.872, 7.02], [8.716, 4.534, 11.806], [3.792, 3.06, 0.354], [9.708, 6.733, 2.784], [5.422, 6.792, 10.679], [1.484, 7.958, 8.82], [1.095, 10.95, 12.414], [5.016, 7.373, 4.239], [10.274, 1.772, 8.708], [6.001, 8.805, 7.239], [6.175, 3.717, 9.313], [2.684, 9.643, 5.988], [8.414, 10.85, 8.782], [3.871, 12.443, 1.655]], "Ta": [[0.264, 9.2, 3.151], [8.433, 6.872, 8.932], [10.26, 10.617, 11.865], [3.866, 0.818, 5.278], [7.257, 5.746, 6.167], [6.149, 5.759, 1.323]]}}, "structure_relaxed_by_dft": {"cubic_cell_side_angstrom": 12.31, "positions_angstrom": {"Bi": [[0.074, 4.729, 1.719], [9.321, 12.308, 2.742], [6.792, 0.875, 11.752], [0.503, 6.157, 5.138], [3.182, 4.1, 3.714], [5.181, 12.242, 8.197], [2.214, 1.211, 9.967], [9.273, 9.212, 5.654], [0.957, 1.426, 2.99], [1.748, 4.785, 10.329], [11.986, 10.804, 8.786], [4.361, 10.192, 11.103], [7.288, 9.438, 0.687], [7.242, 2.637, 2.58], [6.438, 11.097, 4.355], [11.354, 7.408, 11.645], [11.186, 5.334, 8.13], [11.747, 11.796, 5.499], [7.223, 2.125, 6.136], [3.685, 5.523, 7.268], [2.575, 7.322, 1.115], [10.277, 3.313, 4.785]], "O": [[4.469, 6.27, 0.352], [7.809, 8.692, 8.865], [11.139, 5.065, 3.457], [3.003, 2.249, 2.317], [8.202, 10.886, 11.627], [2.414, 5.209, 5.573], [5.443, 10.774, 0.556], [3.973, 2.615, 5.269], [7.087, 6.071, 12.005], [5.735, 8.686, 11.027], [9.767, 8.824, 0.148], [9.333, 2.469, 3.044], [11.54, 1.308, 4.499], [2.369, 1.211, 12.027], [1.339, 6.092, 12.254], [1.644, 5.812, 2.659], [4.671, 0.1, 3.695], [1.432, 11.561, 10.03], [7.786, 4.632, 1.713], [10.81, 6.017, 0.943], [2.216, 4.195, 8.228], [2.746, 9.129, 11.913], [10.275, 11.462, 9.906], [7.931, 10.601, 2.372], [7.628, 0.575, 4.002], [5.621, 0.166, 5.986], [0.148, 6.009, 9.788], [0.073, 10.935, 3.367], [4.327, 0.956, 9.885], [6.485, 6.54, 7.851], [10.836, 11.625, 0.638], [7.165, 4.083, 7.124], [0.184, 6.895, 7.219], [1.696, 8.547, 4.103], [6.376, 7.222, 2.407], [5.157, 4.272, 2.042], [8.391, 4.96, 4.787], [4.574, 9.561, 5.185], [5.285, 1.443, 0.849], [5.452, 5.357, 5.331], [7.892, 5.136, 9.575], [3.102, 7.638, 7.072], [11.672, 0.4, 7.727], [0.484, 8.613, 1.343], [6.834, 7.625, 5.424], [9.287, 2.021, 6.581], [7.053, 2.915, 11.15], [10.16, 10.012, 7.423], [2.036, 0.448, 4.581], [9.834, 6.978, 9.962], [9.855, 11.113, 4.773], [8.988, 6.578, 7.073], [3.344, 0.361, 7.131], [11.088, 8.221, 3.911], [11.817, 9.729, 10.954], [2.971, 6.346, 9.608], [11.95, 4.48, 6.207], [11.87, 3.26, 8.684], [8.05, 1.259, 1.093], [7.507, 10.29, 6.301], [1.091, 3.333, 3.854], [6.594, 1.556, 8.141]], "Pb": [[1.027, 2.779, 6.935], [8.691, 4.472, 11.634], [3.805, 3.034, 0.366], [9.364, 6.374, 2.819], [5.284, 6.613, 10.523], [1.507, 7.875, 8.782], [1.065, 10.821, 12.295], [4.885, 7.408, 4.187], [10.169, 1.772, 8.695], [5.863, 8.768, 7.229], [6.113, 3.669, 9.191], [2.574, 9.566, 5.943], [8.36, 10.851, 8.531], [3.807, 12.254, 1.638]], "Ta": [[0.195, 9.105, 3.135], [8.326, 6.865, 8.803], [10.118, 10.55, 11.687], [3.787, 0.799, 5.278], [7.171, 5.717, 6.044], [6.136, 5.736, 1.321]]}}, "run_times": ["melt and quench on the learned potential PET-MAD-S 1.6 (with VASP's single points, to correct its pressure), 6 runs (98 to 104 atoms): 5,244 to 7,832 s each on 4 vCPUs (AMD EPYC, Intel Xeon).", "r²SCAN+rVV10 relaxation in VASP, 6 runs (98 to 104 atoms): 1,056 to 2,638 s each on 16 vCPUs (AMD EPYC, Intel Xeon).", "r²SCAN response to a field in VASP, 4 runs (98 to 104 atoms): 1,547 to 2,372 s each on 16 vCPUs (AMD EPYC, Intel Xeon).", "r²SCAN+rVV10 force constants in VASP, 4 runs (98 to 104 atoms): 715 to 1,084 s each on 16 vCPUs (AMD EPYC, Intel Xeon).", "r²SCAN+rVV10 elastic constants in VASP, 6 runs (98 to 104 atoms): 1,039 to 2,005 s each on 16 vCPUs (AMD EPYC, Intel Xeon).", "HSE06 levels in VASP, 4 runs (98 to 104 atoms): 332 to 378 s each on 16 vCPUs (AMD EPYC).", "r²SCAN optical spectrum in VASP, 4 runs (98 to 104 atoms): 1,242 to 1,610 s each on 16 vCPUs (AMD EPYC).", "r²SCAN response to a field in VASP (again, by damped steps, as the Born charges had missed their sum rule) (98 atoms): 3,814 s on 16 vCPUs (AMD EPYC)."]}